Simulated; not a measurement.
{"fragment": "C2H6", "formula": "C2H6", "face": "HfN(100)", "about": "Part of a network of reactions for the thermal atomic layer deposition of HfN on itself. The slab was cut from the crystal at rev-vdW-DF2's lattice (a = 4.529 Å), and is 6.9 Å thick, with its lowest 50% of atoms held and Hf and N outermost. In rev-vdW-DF2 it had the lowest surface energy of 6 endings with the film's own formula, of 6 low-index faces that aren't polar, each in its smallest cell. In rev-vdW-DF2's tests of this slab with Cl, CO and an adatom, a finer k-mesh than the energies' moved an energy of adsorption by up to 0.02 eV (1.1%), a wider cell (where the site was the same) by 0.01 eV (0.6%), and more held layers by 0.07 eV (3.0%), where the percentages are of those energies' mean size. Its low work function can bring the program's warning of density in the vacuum, but 7.5 Å more vacuum moved the energies of NH₃, NH₂ and Br by at most 0.001 eV (0.1% of their binding). Vibrations are taken on a rigid slab, so by the reduced mass the stretch of a bond to one of its N, other than H's, can be a quarter or more too low.", "method": "Plane-wave PAW DFT. rev-vdW-DF2 made the structures and vibrations, from starts that learned potentials proposed, and r²SCAN+rVV10, optB88-vdW and RPBE are single points on those structures. optB88-vdW is close kin to rev-vdW-DF2, so their agreement shows little, and RPBE has no dispersion, so it binds large fragments too weakly. A star marks what is adsorbed. Each fragment is alone in its cell on a clean face, where a film that grows is crowded and rough. Energies are electronic, with no zero-point energy unless they say so. The slab is Hf40N40, with its lowest 40 atoms held, in a cell of 1.03 nm² by 25 Å, with a dipole correction. Its k-mesh is 2×2 shifted for structures and 3×3 for energies, which are extrapolated from a Gaussian smearing of 0.2 eV. Each energy had a search for lower electronic states. rev-vdW-DF2's also tested for a magnet, and the other methods have spin only where it found one. Free molecules and solids were relaxed in rev-vdW-DF2 too, in cells and meshes of their own, and each method has one cutoff for them and the slab. Atoms count as bonded within 1.22 times the sum of their covalent radii plus 0.1 Å, and hollows of different stacking aren't told apart. Wavenumbers are with the slab held still, so by the reduced mass the stretch of a bond to one of its atoms is too low, by up to about half where that atom is much the lighter.", "search": "The learned potential PET-MAD relaxed 40 starts, which were made by docking it at random sites. It then tried 16 changes to the lowest. Another learned potential relaxed 96 more starts. DFT relaxed 5 of the proposed structures.", "known_errors": ["Against 9 binding energies of H, O and small molecules on Ru, Rh and Ir, derived from measurements, the mean absolute error was 0.33 eV (29% of the mean size) in rev-vdW-DF2, 0.49 (43%) in r²SCAN+rVV10, 0.33 (29%) in optB88-vdW and 0.29 (25%) in RPBE. In rev-vdW-DF2, all of them were too strong. RPBE's error is mostly that of NH₃ and two alkanes, which it binds too weakly or not at all. In rev-vdW-DF2, 7 differences between them of over 0.2 eV (0.61 on average) were 25% off, and 100% had the right sign. So rev-vdW-DF2 missed our pass mark (0.2 eV and 25%, with differences under 50% off and 85% right in sign). Trends between faces are barely tested. No measured case had a halogen, a precursor or a large ligand, or was on Mo or a compound.", "A random 75 early fragments were searched again, about three times as hard and from another seed. In rev-vdW-DF2 that found a state over 0.1 eV lower (3% of a mean formation energy) in 6 of them, by at most 0.8 eV. The larger ones among them had had about 50 to 65 starts on PET-MAD, where later ones have 112."], "adsorption_energy_eV": {"reaction": "C2H6(g) → C2H6*", "rev-vdW-DF2": -0.3, "r²SCAN+rVV10": -0.4, "optB88-vdW": -0.36, "RPBE": 0.17, "range": "0.57 eV, 185% of their mean size (0.10 eV without RPBE)", "signs": "differ, but only by RPBE's"}, "formation_energy_eV": {"reaction": "2 CH4(g) → C2H6* + H2(g)", "rev-vdW-DF2": 0.41, "r²SCAN+rVV10": 0.4, "optB88-vdW": 0.36, "RPBE": 0.99, "range": "0.63 eV, 117% of their mean size (0.05 eV without RPBE)", "signs": "agree"}, "desorption": {"about": "Whole, by detailed balance with an ideal gas, assuming that every collision sticks with no barrier, on 15 sites a nm². It may react sooner. The adsorbate's atoms vibrate harmonically on a rigid slab, with imaginary modes and those under 50 cm⁻¹ raised to that, which understates the entropy of what is loosely bound.", "°C": [200, 300, 400], "rev-vdW-DF2_zero_point_change_on_adsorbing_eV": 0.02, "free_energy_of_adsorption_at_10_Pa_eV": {"rev-vdW-DF2": [0.72, 0.92, 1.11], "r²SCAN+rVV10": [0.62, 0.82, 1.02], "optB88-vdW": [0.66, 0.86, 1.06]}, "log10_rate_constant_per_s": {"rev-vdW-DF2": [11.8, 12.2, 12.4], "r²SCAN+rVV10": [10.8, 11.3, 11.7], "optB88-vdW": [11.2, 11.7, 12.0], "range": [1.0, 0.9, 0.7]}, "unbound_at_this_structure_or_too_weakly_bound_for_a_rate_in": ["RPBE"]}, "in_rev-vdW-DF2": {"bonded": "no bond to the slab", "bonds_to_the_slab_Å": "none, and the nearest contact is 2.56 Å", "own_bonds_Å": {"C1–H2": 1.1, "C1–H3": 1.11, "C1–H4": 1.11, "C1–C5": 1.53, "C5–H6": 1.1, "C5–H7": 1.1, "C5–H8": 1.1}, "bader_charge_e": -0.07, "bader_charges_e": {"C1": -0.02, "H2": 0.01, "H3": -0.03, "H4": -0.03, "C5": 0.03, "H6": -0.01, "H7": -0.01, "H8": -0.01}, "work_function_eV": {"clean": 2.87, "with_it": 2.67}, "largest_move_of_a_slab_atom_Å": 0.02, "wavenumbers_cm-1": "20 48 78 88 137 140 337 791 822 986 1165 1193 1332 1363 1443 1447 1453 1494 2854 2908 2939 2983 3004 3010", "structure_Å": "C1 0.00 0.00 2.88; H2 0.40 0.78 3.55; H3 -0.77 0.50 2.26; H4 0.86 -0.33 2.26; C5 -0.61 -1.18 3.63; H6 -1.44 -0.86 4.28; H7 0.14 -1.67 4.28; H8 -0.99 -1.94 2.93"}, "run_times": ["a search for a fragment's poses with the learned potential PET-MAD (88 atoms): 190 s on 16 vCPUs (Intel Xeon).", "relaxations with a learned potential, and not DFT (88 atoms): 22 s on one shared H100.", "rev-vdW-DF2 relaxation of a slab, 6 runs (80 to 88 atoms): 41 to 509 s each on 16 vCPUs (AMD EPYC, Intel Xeon).", "rev-vdW-DF2 single point on a slab, with a search for lower electronic states, 3 runs (80 to 88 atoms): 50 to 765 s each on 16 vCPUs (AMD EPYC, Intel Xeon).", "r²SCAN+rVV10 single point on a slab, with a search for lower electronic states, 2 runs (80 to 88 atoms): 185 to 956 s each on 16 vCPUs (AMD EPYC, Intel Xeon).", "optB88-vdW single point on a slab, with a search for lower electronic states, 2 runs (80 to 88 atoms): 68 to 88 s each on 16 vCPUs (AMD EPYC).", "RPBE single point on a slab, with a search for lower electronic states, 2 runs (80 to 88 atoms): 60 to 146 s each on 16 vCPUs (AMD EPYC, Intel Xeon).", "rev-vdW-DF2 force constants of an adsorbate by finite differences in the DFT code, 2 runs (88 atoms): 453 to 871 s each on 16 vCPUs (AMD EPYC, Intel Xeon)."]}